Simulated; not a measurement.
{"formula": "Ge5Si11", "space_group": "P1", "property": "point defect", "of": {"defect": "P on Ge's site", "site": ["Ge", "1a", 0.0026, 0.8747, 0.3741]}, "method": {"name": "HSE06 supercell at one k-point, with the atoms held where r²SCAN left them after a search in PBEsol, and corrected for its size", "program": "VASP 6.6.1, with our DFT code for the band gap and the permittivities, and pydefect 0.10.1 for the correction", "known_error": "Twenty donors' levels were 0.13 eV from measured ones on average, but the eight deeper than 0.1 eV were 0.3 off and the worst 1.2."}, "notes": ["Only the nearest neighbours are listed, so longer bonds may be left out.", "A shallow level's depth isn't the hybrid's own, since the model takes its mass and permittivity from the study in r²SCAN."], "caution": "Some of these results are doubtful; see the notes after them.", "structure": {"cell": {"a": 6.746, "b": 10.303, "c": 10.304, "alpha": 81.78, "beta": 83.73, "gamma": 70.9}, "sites": [["Ge", "1a", 0, 0, 0], ["Ge", "1a", 0.0012, 0.2508, 0.2502], ["Ge", "1a", 0.0026, 0.8747, 0.3741], ["Ge", "1a", 0.3693, 0.6746, 0.7389], ["Ge", "1a", 0.3714, 0.4253, 0.4812], ["Ge", "1a", 0.3719, 0.0438, 0.6136], ["Ge", "1a", 0.4946, 0.4347, 0.6924], ["Ge", "1a", 0.5025, 0.1852, 0.4356], ["Ge", "1a", 0.8723, 0.7317, 0.5513], ["Ge", "1a", 0.8784, 0.3564, 0.674], ["Si", "1a", 0.0007, 0.6251, 0.1264], ["Si", "1a", 0.0001, 0.375, 0.8794], ["Si", "1a", 0.3711, 0.2931, 0.8656], ["Si", "1a", 0.3738, 0.547, 0.1103], ["Si", "1a", 0.3793, 0.17, 0.2312], ["Si", "1a", 0.3799, 0.7965, 0.3584], ["Si", "1a", 0.379, 0.9192, 0.9876], ["Si", "1a", 0.4967, 0.8105, 0.562], ["Si", "1a", 0.4994, 0.3132, 0.0637], ["Si", "1a", 0.4984, 0.0608, 0.8182], ["Si", "1a", 0.5018, 0.9369, 0.188], ["Si", "1a", 0.502, 0.5654, 0.3093], ["Si", "1a", 0.5016, 0.6868, 0.9424], ["Si", "1a", 0.8707, 0.2367, 0.0467], ["Si", "1a", 0.8692, 0.9836, 0.7971], ["Si", "1a", 0.8729, 0.8577, 0.1716], ["Si", "1a", 0.8732, 0.4874, 0.2966], ["Si", "1a", 0.874, 0.608, 0.9261], ["Si", "1a", 0.878, 0.1089, 0.4239], ["Si", "1a", 0.9922, 0.7503, 0.7564], ["Si", "1a", 0.9958, 0.4991, 0.4983], ["Si", "1a", 0.9956, 0.1209, 0.6269]], "relaxed_in": "r²SCAN", "starting_structure": "a calculated one from the Open Quantum Materials Database"}, "values": {"host_band_gap_eV": 1.08, "stable_charges": [1, 0], "further_charges_may_be_stable": true, "transition_levels": [{"charges": "+1/0", "above_valence_band_eV": 1.05, "below_conduction_band_eV": 0.02, "kind": "shallow donor"}]}, "ground_state": {"method": "r²SCAN", "program": "our DFT code", "energy_above_hull_meV_per_atom": 7, "magnetic_order": "none"}, "notes_on_the_results": {"notes": ["Charges from +1 to −1 were calculated, in a supercell of 64 atoms whose images lie 10.3 Å apart. There, at one mean-value k-point, away from Γ, VASP relaxed ten defect structures with PBEsol, and then, with r²SCAN, the best at each charge that the defect held. A relaxation stops, often at its first step in the second functional, once it is predicted to gain under 4 meV more in the first or 8 meV in the second, and that gain is counted. One that runs out of steps may have up to 50 meV left. The size correction (after Kumagai and Oba) uses a static permittivity of 12.6 to 12.7 by axis. Of three sites it is on the one that is lowest at a charge of +1, by 0.01 and 0.07 eV in PBEsol. Its other charges were started only there, and on another site its levels may differ. Of the ten sites that Ge has, only three were calculated.", "VASP then ran HSE06 on two of the defect's structures and on the perfect cell, with the atoms held. Those are the states that were stable in r²SCAN or might become so, and the hybrid hasn't tested any other charge. The valence-band top is the perfect cell's highest level, moved by r²SCAN's step from its k-point to the true top, and the gap of 1.1 eV is HSE06's by our DFT code.", "As the Fermi level rises through the gap, the defect's charge goes from +1 to 0. (+1/0) is shallow: no deeper state of its electron was found, and a hydrogen-like model with a calculated band mass of 0.28 free-electron masses binds it by roughly 0.024 eV. No negative state was found to be stable in the gap.", "Counting from the valence-band top, the study from r²SCAN's energies, in the same gap, has (+1/0) shallow, about 0.024 eV from the conduction-band bottom by a hydrogen-like model.", "At a charge of +1, it has 3 Si at 2.34 Å and 1 Ge at 2.43 Å, where Ge had 3 Si at 2.40 Å and 1 Ge at 2.45 Å.", "In HSE06 some of the charge is in a band at a charge of 0, so that state is left out.", "At a charge of −1 the extra electrons spread widely from each of the search's usual starting structures that settled in PBEsol, whose conduction band lies too low. So four distorted starting structures were relaxed again at a k-point where that band lies 0.53 eV higher. None gave a settled structure with those electrons localised in the gap. A DX centre isn't ruled out.", "These further numbers aren't settled. A state at a charge of 0 isn't counted, since some of the charge is in a band. If it is counted, then by HSE06's own states, at +1 and 0, (+1/0) lies 0.23 eV below the conduction-band bottom. The energy of so spread an electron depends on the cell. At its one k-point, the perfect crystal's lowest empty level lies 0.05 eV above the conduction-band bottom, and the electron gains up to 0.10 eV by exchange with itself.", "The remaining notes are on the crystal's structure and ground state.", "At its size, the gap in r²SCAN is typically 20 to 40% too narrow, by our tests, and can be under half the real one."]}, "run_times": {"this_property": ["Our DFT code, r²SCAN single point (32 atoms, 18 k-points): 14 s on 16 vCPUs (AMD EPYC).", "Our DFT code, HSE06 single point with band energies (32 atoms, 16 k-points, bands at 7 k-points): 7.6 min on 32 vCPUs (AMD EPYC).", "Our DFT code, r²SCAN single point with band energies (32 atoms, 32 k-points, bands at 4 k-points): 20 s on 16 vCPUs (AMD EPYC).", "Our DFT code, r²SCAN DFPT Γ-point phonons, permittivity and Born charges with their ground state (32 atoms, 40 k-points, 105-point k-mesh for the density and further k-points of its own for the field's response): 24 min on 16 vCPUs (AMD EPYC).", "pydefect, finite-size charge corrections, 10 runs: 2 to 3 s each on 4 vCPUs (AMD EPYC), summing to 28 s.", "Its runs, timed or not, include those on the perfect crystal, and the semilocal search for the defect's structures."]}}